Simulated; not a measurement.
{"formula": "Ca6IrZn2", "space_group": "P2_1/c", "property": "relaxed structure and formation energy", "method": {"name": "r²SCAN", "program": "our DFT code", "known_error": "On alloys and other crystals with few anions or none in our tests, it missed measured formation enthalpies by 0.05 eV per atom and volumes by 1.5% on average. Its competing phases and elements may have used any of our builds. Put on one zero, their energies agreed within 0.13 meV per atom in nine of ten, but about one magnetic run in fifty ended in another state."}, "notes": ["The values with spin–orbit coupling rest on a further run, with no atom moved. All the others leave it out. In our tests on six compounds, our DFT code and VASP differed by 0.01 eV per atom on average in the coupling's effect on the formation energy.", "The hull is built from a list of measured and predicted phases of these elements, in the same method. Most of those were relaxed by a learned potential and then loosely by DFT, which in a few left the potential's cell as it was.", "In our tests the cohesive energies of 22 transition metals missed by 0.4 eV per atom on average, and a compound carries its elements' errors in proportion.", "The states at the Fermi level are averaged over about 0.1 eV.", "A label such as Ca1 counts that element's sites, in the structure's order.", "The formation energy is relative to fcc Ca, fcc Ir and hcp Zn.", "Our list of phases has no other structure of this formula, so none was compared."], "structure": {"cell": {"a": 6.732, "b": 8.096, "c": 12.466, "beta": 123.73}, "sites": [["Ca", "4e", 0.1222, 0.0316, 0.2484], ["Ca", "4e", 0.2066, 0.6896, 0.0588], ["Ca", "4e", 0.4028, 0.167, 0.0601], ["Ir", "2a", 0, 0, 0], ["Zn", "4e", 0.3075, 0.116, 0.7416]], "relaxed_in": "r²SCAN", "before_relaxation": {"source": "a guess, made by putting other elements into a known structure and scaling its cell", "space_group": "P2_1/c", "cell": {"a": 6.971, "b": 8.054, "c": 12.261, "beta": 123.73}, "sites": [["Ca", "4e", 0.1288, 0.0266, 0.2474], ["Ca", "4e", 0.2115, 0.7023, 0.0571], ["Ca", "4e", 0.3761, 0.1633, 0.0553], ["Ir", "2a", 0, 0, 0], ["Zn", "4e", 0.2964, 0.1125, 0.7453]]}}, "values": {"formation_energy_eV_per_atom": -0.194, "energy_above_hull_meV_per_atom": 71, "cohesive_energy_eV_per_atom": 2.7, "band_gap_eV": 0.0, "states_at_fermi_level_per_eV_per_atom": 0.64, "unenhanced_sommerfeld_coefficient_mJ_per_K2_per_mol_of_atoms": 1.5, "density_g_per_cm3": 3.31, "volume_Å3_per_atom": 31.39, "magnetic_order": "none", "formation_energy_with_spin_orbit_eV_per_atom": -0.18, "band_gap_with_spin_orbit_eV": 0.0, "states_at_fermi_level_with_spin_orbit_per_eV_per_atom": 0.64, "dimensions_of_bonding": 3, "is_polar": false, "nearest_neighbours_Å": {"Ca–Ir": 2.74, "Ca–Zn": 3.13}, "neighbours": {"Ca1": "1 Ir at 2.74 Å and 2 Zn at 3.13 and 3.20 Å", "Ca2": "1 Ir at 2.77 Å and 3 Zn (1 at 3.17, 1 at 3.21 and 1 at 3.46 Å)", "Ca3": "1 Ir at 2.74 Å, 3 Zn (1 at 3.13, 1 at 3.20 and 1 at 3.68 Å) and 2 Ca at 3.67 and 3.69 Å", "Ir": "6 Ca (4 at 2.74 and 2 at 2.77 Å) [octahedron, angles 84 to 96°]", "Zn": "8 Ca at 3.13 to 3.68 Å"}, "lowest_mixture_of_other_formulas": [{"formula": "Ca5Ir", "space_group": "Pnma", "share_of_atoms": 0.5, "formation_energy_eV_per_atom": -0.237, "structure_is_from": "the Materials Project"}, {"formula": "CaZn", "space_group": "Pnma", "share_of_atoms": 0.333, "formation_energy_eV_per_atom": -0.252, "structure_is_by_analogy": true}, {"formula": "Ca3IrZn2", "space_group": "Pnma", "share_of_atoms": 0.167, "formation_energy_eV_per_atom": -0.378, "structure_is_from": "Alexandria"}], "energy_above_that_mixture_meV_per_atom": 71}, "notes_on_the_results": {"notes": ["DFT reaches this structure both by itself and after a learned potential has taken the relaxation's first steps. No distortion of lower symmetry was looked for, except any that an order of spins or orbitals brings, so the crystal may be unstable against one.", "No lower state came from starting with parallel or opposed spins. The relaxation ended with a net 0.35 μB in its cell of 18 atoms, which counts as only a trace, so the final run had no spin."]}, "run_times": {"relaxation_and_ground_state": ["The learned potential PET-MAD, first guess at the structure, which DFT may not use (18 atoms): 13 s on 4 vCPUs (AMD EPYC).", "Our DFT code, r²SCAN single point, 2 runs (18 atoms, 24 k-points, spin-polarised): 85 s to 1.7 min each on 4 vCPUs (Intel Xeon).", "Our DFT code, r²SCAN single point, 11 runs: from 13 s (18 atoms, 72 k-points, light settings) to 87 s (36 atoms, 36 k-points, spin-polarised, light settings) on 16 vCPUs (Intel Xeon), summing to 8.9 min.", "Our DFT code, r²SCAN relaxation, 3 runs (18 atoms, spin-polarised, 4 steps): from 70 s (36 k-points) to 2.0 min (72 k-points) on 16 vCPUs (Intel Xeon), summing to 4.5 min.", "Our DFT code, r²SCAN single point with band energies (18 atoms, 80 k-points, bands at 159 k-points): 40 s on 16 vCPUs (Intel Xeon).", "Our DFT code, r²SCAN single point with density of states (18 atoms, 36 k-points, 288-point k-mesh for the density of states): 44 s on 16 vCPUs (Intel Xeon).", "Our DFT code, r²SCAN+SOC single point with density of states (18 atoms, 36 k-points, 288-point k-mesh for the density of states): 2.3 min on 16 vCPUs (Intel Xeon).", "Together these used 4.8 vCPU-hours."]}}